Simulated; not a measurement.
{"formula": "MgSiO3", "space_group": "Pnma", "property": "spin–orbit splittings at the band edges", "method": {"name": "r²SCAN with spin–orbit coupling", "program": "dft", "known_error": "In our tests on 11 semiconductors with no atom heavier than tellurium, r²SCAN's split-off energies were typically 5% under the measured ones (in Carrier and Wei, arXiv:cond-mat/0403409), while its gaps are usually too narrow, and its spin splittings have had only one test against measurement (Sakano et al., arXiv:1205.3005)."}, "notes": ["The bands, and so the gap, were made self-consistent with spin–orbit coupling, with no atom moved.", "The crystal has an inversion, which with time reversal keeps every level twofold, so no band's spins are split.", "Coordinates of k are in the reciprocal axes of the conventional cell.", "The remaining notes are on the crystal's structure and ground state.", "The measured crystal that matches it was made under high pressure, and may be only metastable at normal pressure.", "A real form can lie above another if it is made at high pressure or temperature. DFT can also misrank two forms, as r²SCAN puts rutile above anatase, and hcp Co above bcc.", "The gap in r²SCAN is typically 20 to 30% too narrow, by our tests."], "values": {"r²SCAN_gap_without_the_coupling_eV": 6.88, "r²SCAN_gap_with_the_coupling_eV": 6.88, "valence_top_at": "near k = (0, 0.33, 0)", "conduction_bottom_at": "Γ", "valence_spin_splitting_meV": 0, "valence_spin_splitting_coefficient_α_eV_Å": 0, "conduction_spin_splitting_meV": 0, "conduction_spin_splitting_coefficient_α_eV_Å": 0}, "measured": ["Measured on MgSiO3 (enstatite, Pbca): band gap 8.8 eV (300 K, normal-incidence specular reflectance)."], "structure": {"cell": {"a": 4.933, "b": 6.899, "c": 4.774}, "sites": [["Mg", "4c", 0.0576, 0.25, 0.4849], ["Si", "4a", 0, 0, 0], ["O", "4c", 0.466, 0.25, 0.6034], ["O", "8d", 0.2015, 0.5534, 0.6965]], "relaxed_in": "r²SCAN", "starting_structure": "a measured one from the Crystallography Open Database"}, "ground_state": {"method": "r²SCAN", "program": "dft", "energy_above_hull_meV_per_atom": 201, "magnetic_order": "none"}, "notes_on_the_results": {"notes": ["Without the coupling, neither edge is a threefold level that lies clear of the other bands, so no split-off energy is given.", "The remaining notes are on the crystal's structure and ground state.", "The crystal lies 201 meV per atom above another structure of this formula, a measured one (COD 1548551) in space group P2_1/c."]}, "run_times": {"this_property": ["r²SCAN+SOC single point with band energies (20 atoms, 72 k-points, with a search for the band edges over many further k-points): 8 s on 16 vCPUs (AMD EPYC)."]}}